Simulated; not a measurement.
{"material": "amorphous Si₈₅P₁₅ oxide", "family": "silicate glasses and oxynitrides", "design": {"base": "Si", "second": "P", "second_percent": 15, "third": null, "third_percent": 0, "fourth": null, "fourth_percent": 0, "nitrogen": 0}, "nominal_atomic_percent": {"O": 67.48, "P": 4.88, "Si": 27.64}, "method": "One cell of this glass, which learned potentials quenched from the melt and DFT then relaxed. One cell's values scatter about the glass's. Springs kept the hot anions from pairing. So fast a quench leaves more disorder than a real glass has, and the composition may really crystallise or unmix. VASP then calculated the cells in r²SCAN+rVV10 at one k-point, without spin. A cell counts as relaxed if no force is over 0.15 eV/Å. A learned potential proposes how the ions follow a strain or a field, and directions in which it slides are pinned. That can leave one cell's modulus a fifth too high. The moduli are Voigt's averages, an upper bound. Neighbours are counted within 1.32 times the cation's usual distance to its three nearest anions, and their means are over the cations. The mean bond length averages each kind of bond's median. The formation energy is from the elements' crystals and molecules, whose runs had their own cutoff and k-meshes, with no correction. The electrons' responses are plain r²SCAN's. The spectrum is of independent electrons on a finer mesh, with the empty bands raised by HSE06's shift. Tauc's line is fitted where α is 30,000 to 200,000 per cm, and no gap is given where it ends well below the cells' lowest transitions. The index is at 633 nm, from ε∞ in a finite field, with that spectrum's dispersion.", "check_against_measurements": {"summary": "Against measurements on dense films and bulk glasses of oxides and oxynitrides, this method's mean error, and its root-mean-square error in a change, were: density 1% low and 5% (45 cases); Young's modulus 18% low and 21% (29 cases); index 1% high and 3% (34 cases); dielectric constant κ 3% low and 37% (76 cases); Tauc gap 13% low and 23% (31 cases, and 1 with no value). Over amorphous materials of all sorts, they were 1% high and 2% for 50 bond lengths, and 1% high and 13% for 53 coordination numbers. No formation energy or thermal conductivity was compared.", "properties": {"density": {"bar": "met", "least_change_taken_as_resolved": "12%"}, "Young's modulus": {"bar": "missed, with an error in a change of 21% (23% among films), against a bar of 11% and 64% for predicting no change", "least_change_taken_as_resolved": "26%"}, "refractive index": {"bar": "missed, with an error in a change of 4.1% among films, against a bar of 3.5% and 19% for predicting no change", "least_change_taken_as_resolved": "7%"}, "dielectric constant κ": {"bar": "missed, with an error in a change of 37% (45% among films), against a bar of 15% and 90% for predicting no change", "least_change_taken_as_resolved": "57%"}, "Tauc gap": {"bar": "missed, with an error in a change of 23%, against a bar of 9% and 39% for predicting no change", "least_change_taken_as_resolved": "26%"}, "mean bond length": {"bar": "missed, with an error in a change of 2.7% among films, against a bar of 2% and 22% for predicting no change", "least_change_taken_as_resolved": "4%"}, "mean coordination number": {"bar": "missed, with an error in a change of 13% (15% among films), against a bar of 10% and 69% for predicting no change", "least_change_taken_as_resolved": "17%"}}}, "atoms_in_the_cell": {"O": 66, "P": 4, "Si": 28}, "density_g_per_cm3": 2.298, "youngs_modulus_gpa": 63.112, "mean_coordination": 4.031, "mean_bond_length_angstrom": 1.614, "formation_energy_ev_per_atom": -2.865, "static_dielectric_constant": 3.945, "refractive_index": 1.478, "tauc_gap_ev": 8.042, "bulk_modulus_gpa": 32.274, "shear_modulus_gpa": 26.877, "electronic_dielectric_constant": 2.163, "hse06_gap_between_levels_at_gamma_ev": 6.225, "failures": [], "structure_from_the_learned_potential": {"cubic_cell_side_angstrom": 11.31, "positions_angstrom": {"O": [[1.424, 9.073, 8.215], [2.324, 6.989, 2.773], [0.465, 6.169, 0.121], [10.799, 9.729, 6.403], [5.084, 6.406, 7.232], [9.992, 0.357, 8.329], [4.045, 3.125, 3.245], [5.913, 6.702, 9.729], [0.443, 1.855, 9.815], [9.27, 8.043, 5.389], [1.262, 6.536, 8.854], [0.014, 7.385, 6.711], [7.519, 8.742, 1.084], [8.75, 11.119, 6.12], [8.173, 7.153, 3.02], [1.08, 5.686, 4.646], [0.008, 4.385, 9.747], [5.405, 8.974, 2.626], [4.624, 5.169, 0.272], [9.515, 4.894, 6.458], [6.235, 8.653, 7.912], [2.032, 11.27, 9.324], [10.088, 2.301, 5.773], [4.527, 7.097, 4.735], [6.616, 4.209, 10.223], [9.938, 3.033, 8.17], [2.714, 7.444, 6.739], [3.975, 9.694, 8.631], [0.285, 8.425, 4.363], [1.417, 0.536, 0.533], [6.991, 4.313, 7.073], [5.813, 2.437, 8.257], [6.259, 1.913, 3.435], [1.786, 1.741, 2.591], [8.263, 2.187, 1.663], [10.955, 2.078, 1.427], [2.725, 10.914, 6.693], [9.418, 6.951, 0.754], [8.721, 1.208, 3.961], [7.571, 6.068, 5.233], [2.524, 4.874, 10.362], [3.015, 3.289, 1.0], [6.944, 6.159, 0.807], [6.273, 10.96, 9.081], [7.236, 11.024, 2.44], [3.171, 5.042, 6.029], [1.954, 3.202, 4.549], [7.741, 6.571, 7.8], [0.068, 11.163, 2.61], [6.722, 8.521, 4.767], [0.665, 4.033, 6.658], [5.332, 10.917, 6.716], [4.102, 0.871, 4.695], [9.13, 9.508, 8.537], [11.158, 6.24, 2.62], [5.878, 10.533, 0.35], [1.63, 4.57, 2.486], [4.244, 3.143, 10.164], [6.38, 1.636, 10.717], [8.331, 11.121, 10.603], [7.501, 1.951, 6.236], [10.925, 10.638, 10.459], [9.863, 4.417, 1.257], [5.21, 2.977, 5.662], [4.176, 9.602, 4.84], [9.439, 2.699, 10.694]], "P": [[3.56, 4.089, 11.196], [1.321, 5.996, 3.12], [0.67, 0.946, 1.874], [10.811, 8.385, 5.578]], "Si": [[10.61, 2.952, 9.607], [5.173, 8.519, 4.205], [8.802, 1.328, 5.546], [6.233, 7.069, 8.17], [6.464, 9.811, 1.693], [0.859, 0.389, 10.329], [10.557, 5.889, 1.156], [4.898, 2.22, 4.258], [7.596, 1.248, 2.832], [4.04, 10.941, 5.714], [9.64, 10.458, 7.266], [9.586, 2.837, 0.994], [6.346, 2.889, 6.795], [10.414, 3.57, 6.732], [5.83, 2.844, 9.811], [5.455, 10.042, 8.073], [7.952, 7.483, 4.575], [9.546, 10.708, 9.621], [2.523, 10.254, 8.178], [3.891, 6.501, 6.128], [1.052, 5.528, 10.084], [6.716, 0.061, 10.552], [8.017, 5.453, 6.652], [2.444, 3.195, 2.936], [7.988, 7.248, 1.422], [6.075, 5.594, 10.893], [1.743, 4.449, 5.506], [1.37, 7.576, 7.624]]}}, "structure_relaxed_by_dft": {"cubic_cell_side_angstrom": 11.241, "positions_angstrom": {"O": [[1.454, 9.098, 8.2], [2.385, 6.853, 2.936], [0.536, 6.083, 0.156], [10.776, 9.729, 6.318], [5.059, 6.316, 7.23], [9.999, 0.346, 8.298], [4.014, 3.161, 3.163], [5.848, 6.705, 9.716], [0.427, 1.946, 9.805], [9.267, 8.021, 5.318], [1.307, 6.556, 8.819], [0.041, 7.4, 6.696], [7.501, 8.666, 1.075], [8.623, 10.986, 6.181], [8.169, 7.046, 2.995], [0.951, 5.6, 4.69], [11.13, 4.466, 9.587], [5.328, 8.86, 2.528], [4.503, 5.13, 0.247], [9.477, 4.864, 6.41], [6.201, 8.588, 7.806], [2.06, 0.109, 9.211], [9.935, 2.241, 5.723], [4.551, 7.031, 4.732], [6.512, 4.185, 10.158], [9.779, 2.967, 8.123], [2.749, 7.484, 6.712], [4.015, 9.757, 8.58], [0.381, 8.388, 4.345], [1.51, 0.599, 0.529], [6.985, 4.244, 7.027], [5.692, 2.428, 8.201], [6.232, 1.974, 3.418], [1.741, 1.72, 2.641], [8.221, 2.189, 1.702], [10.887, 2.001, 1.401], [2.723, 10.885, 6.604], [9.361, 6.853, 0.691], [8.608, 1.014, 3.948], [7.517, 6.084, 5.251], [2.457, 4.718, 10.187], [2.853, 3.315, 1.011], [6.86, 6.086, 0.843], [6.401, 10.917, 8.903], [7.055, 10.985, 2.328], [3.091, 5.045, 6.069], [1.993, 3.184, 4.553], [7.71, 6.495, 7.831], [0.109, 11.012, 2.525], [6.704, 8.514, 4.651], [0.639, 3.897, 6.665], [5.333, 10.851, 6.577], [4.08, 0.887, 4.594], [9.188, 9.397, 8.538], [11.099, 6.32, 2.626], [5.837, 10.366, 0.198], [1.488, 4.532, 2.525], [4.193, 3.008, 10.204], [6.385, 1.591, 10.633], [8.348, 11.033, 10.571], [7.344, 1.862, 6.162], [10.953, 10.619, 10.436], [9.872, 4.38, 1.354], [5.115, 3.018, 5.617], [4.13, 9.538, 4.734], [9.339, 2.748, 10.662]], "P": [[3.467, 4.023, 11.118], [1.275, 5.954, 3.189], [0.698, 0.909, 1.854], [10.799, 8.367, 5.529]], "Si": [[10.483, 2.994, 9.55], [5.136, 8.447, 4.125], [8.665, 1.233, 5.525], [6.197, 7.019, 8.151], [6.377, 9.71, 1.596], [0.915, 0.48, 10.267], [10.533, 5.858, 1.176], [4.848, 2.262, 4.2], [7.51, 1.22, 2.807], [4.018, 10.883, 5.602], [9.622, 10.371, 7.257], [9.542, 2.822, 1.029], [6.254, 2.865, 6.743], [10.301, 3.493, 6.693], [5.77, 2.793, 9.763], [5.488, 10.017, 7.954], [7.932, 7.458, 4.531], [9.575, 10.627, 9.603], [2.553, 10.283, 8.115], [3.879, 6.47, 6.117], [1.029, 5.498, 9.987], [6.735, 0.023, 10.424], [7.981, 5.42, 6.64], [2.398, 3.195, 2.907], [7.951, 7.164, 1.404], [5.98, 5.562, 10.85], [1.7, 4.393, 5.532], [1.404, 7.604, 7.598]]}}, "run_times": ["melt and quench on the learned potential PET-MAD-S 1.6 (with VASP's single points, to correct its pressure), 2 runs (98 atoms): 5,123 to 5,296 s each on 4 vCPUs (AMD EPYC).", "r²SCAN+rVV10 relaxation in VASP, 6 runs (98 to 102 atoms): 231 to 1,006 s each on 16 vCPUs (AMD EPYC, Intel Xeon).", "r²SCAN response to a field in VASP, 4 runs (98 to 102 atoms): 665 to 1,546 s each on 16 vCPUs (AMD EPYC, Intel Xeon).", "r²SCAN response to a field in VASP (again, by damped steps, as the Born charges had missed their sum rule), 2 runs (98 to 102 atoms): 1,224 to 2,846 s each on 16 vCPUs (AMD EPYC, Intel Xeon).", "r²SCAN+rVV10 force constants in VASP, 4 runs (98 to 102 atoms): 403 to 858 s each on 16 vCPUs (AMD EPYC, Intel Xeon).", "r²SCAN+rVV10 elastic constants in VASP, 6 runs (98 to 102 atoms): 728 to 1,436 s each on 16 vCPUs (AMD EPYC, Intel Xeon).", "HSE06 levels in VASP, 4 runs (98 to 102 atoms): 125 to 171 s each on 16 vCPUs (AMD EPYC, Intel Xeon).", "r²SCAN optical spectrum in VASP, 4 runs (98 to 102 atoms): 381 to 840 s each on 16 vCPUs (AMD EPYC).", "melt and quench on the learned potential PET-MAD-S 1.6, 4 runs (98 to 102 atoms): 2,750 to 7,714 s each on 4 vCPUs (AMD EPYC, Intel Xeon)."]}